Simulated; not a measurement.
{"formula": "Au6In3Al", "space_group": "P2_1/m", "property": "plasma frequency and Fermi velocity", "method": {"name": "r²SCAN", "program": "The DFT code and BoltzTraP2 26.3.1", "known_error": "In our tests on 28 metals, its plasma frequencies missed the measured ones by 13% in the median and were mostly too high, most of all in the magnets Fe and FeSn, at 1.7 and 2.6 times the measured."}, "notes": ["BoltzTraP2 interpolated the bands from 16802 irreducible k-points. The sums over the Fermi surface are at 300 K, without spin–orbit coupling. The plasma frequency is Drude's, unscreened. All electrons are taken to have one mean free path λ, which isn't calculated. Correlations that make electrons heavier are left out."], "values": {"plasma_frequency_eV": 5.44, "rms_fermi_velocity_1e5_m_per_s": 8.28, "resistivity_times_mean_free_path_1e-16_ohm_m2": 14.6, "lowest_plasma_frequency_eV": 4.65, "highest_plasma_frequency_eV": 5.97, "resistivity_times_mean_free_path_along_best_axis_1e-16_ohm_m2": 12.7, "resistivity_times_mean_free_path_along_worst_axis_1e-16_ohm_m2": 18.5}, "structure": {"cell": {"a": 10.742, "b": 3.724, "c": 11.148, "beta": 116.34}, "sites": [["Au", "2e", 0.0775, 0.25, 0.2059], ["Au", "2e", 0.1463, 0.25, 0.8509], ["Au", "2e", 0.2607, 0.25, 0.5441], ["Au", "2e", 0.3929, 0.25, 0.0873], ["Au", "2e", 0.701, 0.25, 0.6447], ["Au", "2e", 0.8839, 0.25, 0.3633], ["In", "2e", 0.3929, 0.25, 0.8279], ["In", "2e", 0.4995, 0.25, 0.366], ["In", "2e", 0.8309, 0.25, 0.9401], ["Al", "2e", 0.9319, 0.25, 0.6118]], "relaxed_in": "r²SCAN", "starting_structure": "a calculated one from the Alexandria database"}, "ground_state": {"method": "r²SCAN", "program": "dft", "energy_above_hull_meV_per_atom": 52, "magnetic_order": "none"}, "notes_on_the_results": {"notes": ["The plasma frequency is 5.97 eV at 4° from [10−1], 5.63 along b and 4.65 along [101], with a root mean square of 5.44. On their own k-mesh, these sums have 0.33 states per eV and atom at the Fermi level.", "The resistivity times λ is 12.7 × 10⁻¹⁶ Ω m² at 4° from [10−1], 13.8 along b and 18.5 along [101], with a harmonic mean of 14.6."]}, "run_times": {"this_property": ["r²SCAN single point with band energies, 51 runs (20 atoms, 140 k-points): from 33 s (bands at 59 k-points) to 2.4 min (bands at 700 k-points) on 16 vCPUs (Intel Xeon), summing to 94 min.", "BoltzTraP2, band interpolation and Boltzmann transport, 5 runs (20 atoms, 10 bands): from 10 s (59 irreducible k-points) to 80 s (2,938 irreducible k-points) on 4 vCPUs (AMD EPYC), summing to 2.2 min.", "BoltzTraP2, band interpolation and Boltzmann transport, 2 runs (20 atoms, 10 bands): 2.5 min (7,884 irreducible k-points) and 16 min (16,802 irreducible k-points) on 32 vCPUs.", "Together these used 35 vCPU-hours."]}}